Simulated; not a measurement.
{"formula": "LaAlTe2", "space_group": "Pm", "property": "band gap", "method": {"name": "HSE06, without phonons or spin–orbit coupling, but for the values that name the coupling", "program": "dft"}, "notes": ["HSE06's band edges were sought on its k-mesh, at points where the ground state's bands lie at or near their edges, and where its own levels pointed to a narrower gap. So a place that symmetry doesn't fix is usually taken from those bands, and is only rough.", "The change that spin–orbit coupling makes to the gap is from HSE06 made self-consistent with it.", "In our tests on 16 gaps under 4 eV, HSE06 with the coupling was 0.2 eV narrower than measured on average, and it can be 1 eV narrower in an ionic crystal.", "Coordinates of k are in the reciprocal axes of the conventional cell."], "values": {"band_gap_eV": 0.66, "gap_type": "indirect", "valence_top_at": "near k = (0.47, 0, −0.31)", "conduction_bottom_at": "near k = (0.01, 0, −0.4)", "least_direct_gap_eV": 0.93, "least_direct_gap_at": "near k = (0.47, 0, −0.37)", "band_gap_with_spin_orbit_eV": 0.57, "least_direct_gap_with_spin_orbit_eV": 0.86}, "structure": {"cell": {"a": 4.488, "b": 4.405, "c": 6.33, "beta": 110.51}, "sites": [["La", "1a", 0, 0, 0], ["Al", "1b", 0.3173, 0.5, 0.399], ["Te", "1a", 0.7184, 0, 0.4174], ["Te", "1b", 0.4232, 0.5, 0.8425]], "relaxed_in": "r²SCAN+rVV10", "starting_structure": "a calculated one from the Alexandria database"}, "ground_state": {"method": "r²SCAN+rVV10", "program": "dft", "energy_above_hull_meV_per_atom": 54, "band_gap_eV": 0.53, "band_gap_with_spin_orbit_eV": 0.46, "magnetic_order": "none"}, "notes_on_the_results": {"on_the_method": {"known_error": "In our tests on 27 semiconductors to which it gave under 1 eV, HSE06 missed the measured gap by 0.2 eV on average."}}, "run_times": {"this_property": ["HSE06 single point with band energies, 2 runs (4 atoms): 12 s (36 k-points, bands at 3 k-points) and 25 s (150 k-points, bands at 12 k-points) on 16 vCPUs (AMD EPYC).", "HSE06+SOC single point with band energies (4 atoms, 36 k-points, bands at 3 k-points): 37 s on 16 vCPUs (AMD EPYC).", "Together these used 20 vCPU-minutes."]}}